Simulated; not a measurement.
{"formula": "Ba2Mg4In3Al", "space_group": "P-4m2", "property": "plasma frequency and Fermi velocity", "method": {"name": "r²SCAN", "program": "The DFT code and BoltzTraP2 26.3.1", "known_error": "In our tests on 28 metals, its plasma frequencies missed the measured ones by 13% in the median and were mostly too high, most of all in the magnets Fe and FeSn, at 1.7 and 2.6 times the measured."}, "notes": ["BoltzTraP2 interpolated the bands from 1155 irreducible k-points. The sums over the Fermi surface are at 300 K, without spin–orbit coupling. The plasma frequency is Drude's, unscreened. All electrons are taken to have one mean free path λ, which isn't calculated. Correlations that make electrons heavier are left out."], "structure": {"cell": {"a": 4.872, "c": 12.342}, "sites": [["Ba", "2g", 0, 0.5, 0.2543], ["Mg", "1a", 0, 0, 0], ["Mg", "1b", 0.5, 0.5, 0], ["Mg", "2g", 0, 0.5, 0.6296], ["In", "1c", 0.5, 0.5, 0.5], ["In", "2g", 0, 0.5, 0.8647], ["Al", "1d", 0, 0, 0.5]], "relaxed_in": "r²SCAN", "starting_structure": "a calculated one from the Alexandria database"}, "values": {"plasma_frequency_eV": 4.39, "rms_fermi_velocity_1e5_m_per_s": 6.22, "resistivity_times_mean_free_path_1e-16_ohm_m2": 16.5, "lowest_plasma_frequency_eV": 3.78, "highest_plasma_frequency_eV": 4.66, "resistivity_times_mean_free_path_along_best_axis_1e-16_ohm_m2": 14.7, "resistivity_times_mean_free_path_along_worst_axis_1e-16_ohm_m2": 22.1}, "ground_state": {"method": "r²SCAN", "program": "dft", "energy_above_hull_meV_per_atom": 58, "magnetic_order": "none"}, "notes_on_the_results": {"notes": ["The plasma frequency is 4.66 eV in the ab plane and 3.78 along c, with a root mean square of 4.39. On their own k-mesh, these sums have 0.56 states per eV and atom at the Fermi level.", "The resistivity times λ is 14.7 × 10⁻¹⁶ Ω m² in the ab plane and 22.1 along c, with a harmonic mean of 16.5."]}, "run_times": {"this_property": ["r²SCAN single point with band energies (10 atoms, 144 k-points, bands at 40 k-points): 24 s on 4 vCPUs (AMD EPYC).", "r²SCAN single point with band energies, 8 runs (10 atoms, 144 k-points): from 14 s (bands at 84 k-points) to 46 s (bands at 320 k-points) on 16 vCPUs (AMD EPYC), summing to 4.0 min.", "BoltzTraP2, band interpolation and Boltzmann transport, 5 runs (10 atoms, 6 bands): from 5 s (40 irreducible k-points) to 12 s (1,155 irreducible k-points) on 4 vCPUs (Intel Xeon), summing to 34 s.", "Together these used 67 vCPU-minutes."]}}